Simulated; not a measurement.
{"formula": "K3Na4Si3(BF4)F18", "space_group": "Imm2", "property": "large polarons", "method": {"name": "r²SCAN, by Fröhlich's model and Feynman's solution of it, from the band masses, the Born charges and the vibrations at Γ", "program": "dft", "known_error": "In our tests on six simple semiconductors and halides, the electrons' coupling lay within 20% of the value that follows from measurements in five (listed by Devreese, arXiv:cond-mat/0004497) and was half of it in CuCl (whose measured phonon we took from memory), and holes, edges of d or f bands and compounds of Pb, Bi or Po weren't tested."}, "notes": ["The remaining notes are on the crystal's structure and ground state.", "The gap of a halide in r²SCAN is typically 25 to 35% too narrow, by our tests."], "structure": {"cell": {"a": 5.515, "b": 17.056, "c": 9.086}, "sites": [["K", "2a", 0, 0, 0], ["K", "4d", 0, 0.3739, 0.161], ["Na", "4d", 0, 0.1423, 0.3403], ["Na", "4d", 0, 0.33, 0.5934], ["Si", "2b", 0, 0.5, 0.7377], ["Si", "4d", 0, 0.2133, 0.9262], ["B", "2a", 0, 0, 0.6304], ["F", "2b", 0, 0.5, 0.5505], ["F", "2b", 0, 0.5, 0.9209], ["F", "4c", 0.2077, 0, 0.7201], ["F", "4d", 0, 0.0678, 0.5442], ["F", "4d", 0, 0.2026, 0.1137], ["F", "4d", 0, 0.2252, 0.743], ["F", "8e", 0.2164, 0.4289, 0.7318], ["F", "8e", 0.2181, 0.2827, 0.9456], ["F", "8e", 0.2181, 0.1436, 0.9137]], "relaxed_in": "r²SCAN", "starting_structure": "a measured one from the Crystallography Open Database"}, "values": {"electron_frohlich_coupling": null, "electron_polaron_binding_meV": null, "electron_polaron_mass_m_e": null, "hole_frohlich_coupling": null, "hole_polaron_binding_meV": null, "hole_polaron_mass_m_e": null, "mean_longitudinal_polar_phonon_meV": null}, "ground_state": {"method": "r²SCAN", "program": "dft", "energy_above_hull_meV_per_atom": 0, "magnetic_order": "none"}, "notes_on_the_results": {"notes": ["A vibration at Γ is too near zero to tell whether the crystal would distort. It lies at 27i cm⁻¹, and its kinetic energy is 89% F. The model can't be solved with that vibration. ε∞, which doesn't depend on the vibrations, is 1.82."]}, "run_times": {"this_property": ["r²SCAN DFPT Γ-point phonons, permittivity and Born charges with their ground state (33 atoms, 24 k-points): 17 min on 16 vCPUs (Intel Xeon).", "r²SCAN single point with band energies, 3 runs (33 atoms, 24 k-points): from 23 s (bands at 26 k-points) to 65 s (bands at 56 k-points) on 16 vCPUs (Intel Xeon), summing to 1.9 min.", "Together these used 4.9 vCPU-hours."]}}